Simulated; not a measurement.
{"formula": "Zr2IrSi2", "space_group": "P4/mbm", "property": "Mössbauer parameters", "of": {"nucleus": "193Ir"}, "method": {"name": "r²SCAN", "program": "dft", "known_error": "These runs use's own PAW data, which differ from the ground state's."}, "notes": ["Spin–orbit coupling is left out, which can move the gradients at and beside Ir. In our tests it moved some heavy elements' by next to nothing, and Bi's in Bi₂Se₃ by over half."], "structure": {"cell": {"a": 6.262, "c": 4.238}, "sites": [["Zr", "4g", 0.1689, 0.6689, 0], ["Ir", "2b", 0, 0, 0.5], ["Si", "4h", 0.3646, 0.8646, 0.5]], "relaxed_in": "r²SCAN", "starting_structure": "a calculated one from the Alexandria database"}, "values": {"sites": {"Ir": {"isomer_shift_mm_per_s": 0.0, "quadrupole_splitting_mm_per_s": -1.4, "Vzz_1e21_V_per_m2": -9.06, "asymmetry": 0, "Vzz_axis": "along c"}}}, "ground_state": {"method": "r²SCAN", "program": "dft", "energy_above_hull_meV_per_atom": 13, "magnetic_order": "none"}, "notes_on_the_results": {"notes": ["The parameters are for atoms at rest. Velocities are for the γ ray of 73 keV. The splitting has the sign of eQVzz, for the ground level's tabulated quadrupole moment Q of +751 mb (Stone, IAEA, INDC(NDS)-0833, 2021).", "By Löwdin's projections in the DFT code, Ir's d orbitals hold 8.04 electrons, and dxy + dx²−y² − (dxz + dyz)/2 − dz² is −0.26, with z along the axis of Vzz. These counts move charge from anions to cations, so they compare only between sites with like neighbours, and to about 0.03 electron. A positive imbalance makes Vzz more positive, but uneven p orbitals, which aren't counted, often outweigh it.", "The isomer shift is against Ir metal, from the density at the nucleus by a straight line that is fitted to the measured shifts of 7 sites. So few sites make the known error itself unsure, and five of them are complex ions, which we calculated in salts of our own choice."]}, "run_times": {"this_property": ["r²SCAN single point with electric field gradients (10 atoms, 2,420 k-points): 2.1 min on 4 vCPUs (Intel Xeon).", "r²SCAN single point with electric field gradients on a coarser k-mesh as a check (10 atoms, 1,152 k-points): 35 s on 4 vCPUs (Intel Xeon).", "r²SCAN single point (10 atoms, 512 k-points): 17 s on 4 vCPUs (AMD EPYC).", "Together these used 12 vCPU-minutes."]}}